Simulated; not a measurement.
{"material": "amorphous Sn₅₀Zn₃₄Al₁₆ oxide", "family": "amorphous oxide semiconductors", "design": {"base": "Sn", "second": "Al", "second_percent": 16, "third": "Zn", "third_percent": 34, "fourth": null, "fourth_percent": 0}, "nominal_atomic_percent": {"Al": 6.2, "O": 61.24, "Sn": 19.38, "Zn": 13.18}, "method": "One cell of this glass, which learned potentials quenched from the melt and DFT then relaxed. One cell's values scatter about the glass's. Springs kept the hot anions from pairing. So fast a quench leaves more disorder than a real glass has, and the composition may really crystallise or unmix. VASP then calculated the cells in r²SCAN+rVV10 at one k-point, without spin. A cell counts as relaxed if no force is over 0.15 eV/Å. A learned potential proposes how the ions follow a strain or a field, and directions in which it slides are pinned. That can leave one cell's modulus a fifth too high. The moduli are Voigt's averages, an upper bound. Neighbours are counted within 1.32 times the cation's usual distance to its three nearest anions, and their means are over the cations. The mean bond length averages each kind of bond's median. The formation energy is from the elements' crystals and molecules, whose runs had their own cutoff and k-meshes, with no correction. The electrons' responses are plain r²SCAN's. ε∞ is from our DFT code, by perturbation theory on a 3×3×3 mesh, with the cells as VASP had relaxed them. The ions' part of κ is VASP's, with Born charges from a finite field at one k-point. The spectrum is VASP's, of independent electrons on a 3×3×3 mesh, with the empty bands raised by HSE06's shift. Tauc's line is fitted where α is 30,000 to 200,000 per cm, and no gap is given where it ends well below the cells' lowest transitions. The index is at 633 nm, from our DFT code's ε∞, with that spectrum's dispersion.", "check_against_measurements": {"summary": "Against measurements on dense films and bulk glasses of oxides and oxynitrides, this method's mean error, and its root-mean-square error in a change, were: density 1% low and 5% (45 cases); Young's modulus 18% low and 21% (29 cases); index 1% high and 3% (34 cases); dielectric constant κ 3% low and 37% (76 cases); Tauc gap 13% low and 23% (31 cases, and 1 with no value). Over amorphous materials of all sorts, they were 1% high and 2% for 50 bond lengths, and 1% high and 13% for 53 coordination numbers. No formation energy or thermal conductivity was compared. Those cases had ε∞ from VASP's finite field at one k-point, so the index and κ with our DFT code's ε∞ haven't been compared with measurements.", "properties": {"density": {"bar": "met", "least_change_taken_as_resolved": "12%"}, "Young's modulus": {"bar": "missed, with an error in a change of 21% (23% among films), against a bar of 11% and 64% for predicting no change", "least_change_taken_as_resolved": "26%"}, "refractive index": {"bar": "missed, with an error in a change of 4.1% among films, against a bar of 3.5% and 19% for predicting no change", "least_change_taken_as_resolved": "7%"}, "dielectric constant κ": {"bar": "missed, with an error in a change of 37% (45% among films), against a bar of 15% and 90% for predicting no change", "least_change_taken_as_resolved": "57%"}, "mean bond length": {"bar": "missed, with an error in a change of 2.7% among films, against a bar of 2% and 22% for predicting no change", "least_change_taken_as_resolved": "4%"}, "mean coordination number": {"bar": "missed, with an error in a change of 13% (15% among films), against a bar of 10% and 69% for predicting no change", "least_change_taken_as_resolved": "17%"}}}, "atoms_in_the_cell": {"Al": 6, "O": 60, "Sn": 19, "Zn": 13}, "density_g_per_cm3": 5.716, "youngs_modulus_gpa": 89.161, "mean_coordination": 5.0, "mean_bond_length_angstrom": 1.993, "formation_energy_ev_per_atom": -1.918, "static_dielectric_constant": 14.999, "refractive_index": 2.026, "bulk_modulus_gpa": 64.144, "shear_modulus_gpa": 35.149, "electronic_dielectric_constant": 3.931, "hse06_gap_between_levels_at_gamma_ev": 2.538, "failures": [], "structure_from_the_learned_potential": {"cubic_cell_side_angstrom": 10.749, "positions_angstrom": {"Al": [[1.979, 7.372, 5.932], [5.084, 0.78, 5.097], [3.19, 10.303, 6.805], [4.085, 8.62, 4.147], [7.723, 2.979, 2.498], [7.908, 5.327, 0.834]], "O": [[6.952, 5.369, 7.412], [4.264, 4.815, 3.363], [3.613, 4.666, 8.842], [3.116, 1.883, 3.618], [9.939, 8.879, 8.202], [2.916, 8.695, 10.728], [5.72, 8.094, 3.605], [3.931, 10.053, 5.168], [9.611, 0.612, 7.458], [8.416, 1.332, 2.451], [7.507, 6.838, 1.751], [8.662, 8.611, 10.455], [0.18, 1.97, 5.177], [4.752, 4.187, 6.313], [7.278, 5.439, 10.0], [2.643, 8.52, 7.065], [9.943, 6.698, 3.082], [7.723, 2.874, 6.834], [3.597, 1.725, 9.362], [5.575, 2.425, 4.448], [1.815, 6.767, 9.152], [4.786, 6.561, 1.282], [9.085, 5.225, 5.855], [6.768, 4.473, 2.056], [8.131, 3.253, 4.215], [9.085, 0.76, 0.07], [3.254, 7.193, 4.745], [0.726, 2.438, 1.378], [0.679, 1.465, 9.441], [8.247, 9.447, 2.613], [1.395, 10.729, 6.764], [0.543, 4.034, 3.579], [1.605, 5.981, 1.527], [1.919, 5.701, 6.442], [10.169, 5.823, 8.436], [5.661, 10.008, 0.582], [2.138, 3.09, 7.372], [5.784, 3.22, 8.795], [6.51, 5.762, 4.748], [8.671, 3.156, 9.334], [8.461, 8.125, 5.646], [0.79, 0.111, 2.994], [0.337, 8.709, 1.109], [6.148, 2.085, 1.723], [10.524, 3.571, 7.313], [9.079, 3.832, 1.357], [3.512, 3.47, 1.093], [5.931, 8.513, 6.278], [0.983, 3.965, 10.066], [9.115, 10.513, 4.975], [4.116, 1.198, 6.622], [5.142, 7.194, 8.936], [7.137, 0.103, 8.835], [9.666, 6.184, 0.529], [2.84, 0.625, 0.794], [4.164, 9.917, 8.413], [6.621, 0.276, 5.991], [5.971, 10.655, 3.617], [0.446, 8.076, 5.465], [3.341, 9.0, 2.595]], "Sn": [[5.943, 6.18, 2.888], [6.869, 0.177, 1.845], [10.054, 2.53, 10.6], [9.172, 7.951, 1.596], [1.395, 4.917, 8.246], [4.074, 2.876, 7.766], [1.9, 9.864, 1.608], [8.802, 4.519, 7.788], [4.572, 2.893, 2.715], [1.187, 2.08, 3.416], [10.313, 9.609, 6.368], [3.384, 8.019, 8.847], [0.622, 1.765, 7.33], [8.994, 10.281, 9.296], [2.26, 2.398, 10.653], [10.681, 5.126, 2.033], [5.594, 5.254, 9.004], [7.104, 9.341, 4.76], [6.619, 3.916, 5.478]], "Zn": [[9.509, 7.249, 9.383], [3.345, 5.356, 1.547], [6.953, 6.928, 6.332], [7.213, 2.012, 8.7], [8.335, 1.304, 5.898], [9.652, 0.062, 3.134], [9.717, 6.785, 4.989], [9.969, 3.72, 5.084], [4.644, 8.445, 1.138], [3.569, 5.265, 5.227], [6.024, 9.87, 7.618], [1.353, 7.275, 0.172], [4.321, 0.134, 10.184]]}}, "structure_relaxed_by_dft": {"cubic_cell_side_angstrom": 10.709, "positions_angstrom": {"Al": [[1.96, 7.325, 5.9], [5.043, 0.802, 5.036], [3.176, 10.273, 6.768], [4.058, 8.583, 4.121], [7.713, 2.965, 2.48], [7.91, 5.288, 0.843]], "O": [[6.912, 5.355, 7.397], [4.247, 4.817, 3.311], [3.626, 4.707, 8.81], [3.162, 1.894, 3.587], [9.805, 8.777, 8.196], [2.888, 8.664, 10.671], [5.682, 8.06, 3.549], [3.896, 10.028, 5.124], [9.566, 0.595, 7.489], [8.417, 1.328, 2.466], [7.537, 6.758, 1.823], [8.524, 8.579, 10.479], [0.223, 1.967, 5.173], [4.742, 4.147, 6.263], [7.347, 5.545, 9.939], [2.643, 8.475, 7.018], [9.983, 6.691, 3.086], [7.671, 2.858, 6.824], [3.609, 1.729, 9.325], [5.597, 2.428, 4.379], [1.798, 6.749, 9.083], [4.832, 6.513, 1.175], [9.043, 5.191, 5.85], [6.704, 4.423, 2.002], [8.132, 3.289, 4.175], [9.001, 0.746, 0.09], [3.229, 7.148, 4.707], [0.726, 2.396, 1.392], [0.68, 1.43, 9.436], [8.22, 9.401, 2.658], [1.382, 10.666, 6.773], [0.581, 4.021, 3.566], [1.626, 6.011, 1.495], [1.895, 5.653, 6.411], [10.094, 5.803, 8.434], [5.661, 9.96, 0.563], [2.129, 3.084, 7.414], [5.773, 3.252, 8.835], [6.497, 5.746, 4.713], [8.612, 3.149, 9.344], [8.419, 8.099, 5.627], [0.832, 0.095, 3.004], [0.295, 8.727, 1.066], [6.164, 2.059, 1.657], [10.473, 3.539, 7.329], [9.054, 3.826, 1.367], [3.515, 3.465, 1.046], [5.877, 8.472, 6.213], [0.957, 3.952, 10.061], [9.095, 10.482, 4.992], [4.097, 1.22, 6.581], [5.153, 7.22, 8.882], [7.074, 0.086, 8.801], [9.66, 6.17, 0.537], [2.857, 0.627, 0.801], [4.13, 9.892, 8.368], [6.575, 0.273, 5.946], [5.932, 10.619, 3.565], [0.431, 8.043, 5.453], [3.326, 8.936, 2.565]], "Sn": [[5.907, 6.148, 2.858], [6.884, 0.167, 1.814], [10.007, 2.501, 10.583], [9.152, 7.925, 1.624], [1.351, 4.907, 8.229], [4.082, 2.899, 7.75], [1.903, 9.817, 1.578], [8.752, 4.488, 7.776], [4.605, 2.908, 2.643], [1.227, 2.064, 3.415], [10.244, 9.543, 6.391], [3.371, 7.995, 8.805], [0.626, 1.746, 7.321], [8.914, 10.202, 9.295], [2.252, 2.374, 10.608], [10.695, 5.116, 2.022], [5.596, 5.287, 9.019], [7.066, 9.308, 4.71], [6.616, 3.904, 5.438]], "Zn": [[9.216, 7.138, 9.38], [3.349, 5.358, 1.455], [6.913, 6.903, 6.311], [7.158, 1.991, 8.715], [8.29, 1.271, 5.942], [9.653, 0.069, 3.166], [9.669, 6.745, 4.978], [9.952, 3.706, 5.056], [4.646, 8.403, 1.111], [3.56, 5.237, 5.197], [5.974, 9.825, 7.562], [1.257, 7.269, 0.11], [4.342, 0.143, 10.137]]}}, "run_times": ["melt and quench on the learned potential PET-MAD-S 1.6, 6 runs (98 atoms): 2,135 to 5,301 s each on 16 vCPUs (AMD EPYC, Intel Xeon).", "r²SCAN response to a field in our DFT code, 4 runs (98 atoms): 25 to 30 s each on one H100."]}